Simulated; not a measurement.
{"formula": "K2OsBr4Cl2", "space_group": "C2/m", "property": "a calculation that gave no result", "of": {"calculation": "magnetocrystalline anisotropy", "settings": {"functional": "r2SCAN", "self-consistent": false}}, "method": {"name": "magnetocrystalline anisotropy, for the crystal as relaxed in r²SCAN+rVV10", "program": "dft"}, "notes": ["The remaining notes are on the crystal's structure and ground state.", "Without a U, the gap in r²SCAN+rVV10 of a compound with moments on an open d shell can be several times too narrow.", "The magnetic orders were compared without spin–orbit coupling, which is strong on Os, and can change which is lowest.", "r²SCAN+rVV10 can choose the wrong magnetic order, or give one to a crystal that really has none."], "caution": "The crystal's structure or ground state is in some doubt; see the notes after the results.", "structure": {"cell": {"a": 11.804, "b": 7.346, "c": 7.475, "beta": 128.55}, "sites": [["K", "4i", 0.2491, 0, 0.7235], ["Os", "2a", 0, 0, 0], ["Br", "8j", 0.0275, 0.2403, 0.791], ["Cl", "4i", 0.2468, 0, 0.2882]], "relaxed_in": "r²SCAN+rVV10", "starting_structure": "a calculated one from the Alexandria database"}, "ground_state": {"method": "r²SCAN+rVV10", "program": "dft", "energy_above_hull_meV_per_atom": 0, "magnetic_order": "antiferromagnetic"}, "notes_on_the_results": {"notes": ["The anisotropy is not settled, since second variation couldn't be solved, and self-consistent runs alone aren't made for an order of so low a symmetry. The finest k-mesh has 36 points, with a smearing of 0.05 eV.", "The remaining notes are on the crystal's structure and ground state.", "By the formula's charges, its Os has four 5d electrons, and in an octahedron spin–orbit coupling usually leaves such an ion with no moment (J = 0). So the real crystal may well have no moments on Os, and no order of them. In our tests K₂OsBr₆ and Ba₂YIrO₆ kept their moments even with the coupling, though both are really non-magnetic (Warzanowski et al., doi:10.1103/PhysRevB.108.125120, 2023; and Hammerath et al., arXiv:1707.06027, 2017)."]}, "run_times": {"this_calculation": ["r²SCAN single point with force-theorem magnetic anisotropy, stopped by an error (18 atoms, 36 k-points, spin-polarised): 71 s on 16 vCPUs (Intel Xeon).", "r²SCAN single point (18 atoms, 36 k-points, spin-polarised): 13 s on 16 vCPUs (AMD EPYC).", "pymatgen, Ewald sums of magnetic dipoles: 1 s on 4 vCPUs (AMD EPYC).", "Together these used 22 vCPU-minutes."]}}